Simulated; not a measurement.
{"formula": "Na2BiCrF8", "space_group": "Cmmm", "property": "refractive index and optical absorption", "method": {"name": "r²SCAN+U by independent particles, moved to HSE06's gap, without excitons, local fields, phonons or spin–orbit coupling", "program": "dft", "known_error": "We have no test on magnets, and in our tests on 54 other crystals with direct gaps over 1.2 eV, it missed the refractive index measured below the gap by 3% on average."}, "notes": ["In a magnet one shift for all transitions is crude, and those within an ion's own shell, which colour many such crystals, are missing. If p, d or f levels of Bi form a band edge, spin–orbit coupling mixes them, which can brighten a weak or forbidden transition, though not one that parity forbids, and can shrink the spread between polarisations.", "Spin–orbit coupling, which is left out, narrows the band gap by an estimated 0.29 eV, and may move the onsets by as much.", "The onsets share the error of HSE06's gap. In our tests on 44 magnetic insulators of 3d metals, HSE06 missed the measured gap, mostly an edge of absorption, by 0.7 eV on average, and was usually too wide.", "Coordinates of k are in the reciprocal axes of the conventional cell.", "The remaining notes are on the crystal's structure and ground state.", "In our tests on five chlorides and bromides, the gap in r²SCAN with a U was up to 1.5 eV too narrow. We have tested no fluoride, whose gap may be several eV too narrow.", "With spin–orbit coupling a gap in r²SCAN+U is usually too narrow, so it needn't be nearer the real one than the gap without.", "r²SCAN+U can choose the wrong magnetic order, or give one to a crystal that really has none."], "caution": "The crystal's structure or ground state is in some doubt; see the notes after the results.", "structure": {"cell": {"a": 7.08, "b": 7.157, "c": 6.775}, "sites": [["Na", "4k", 0, 0, 0.2703], ["Bi", "2b", 0.5, 0, 0], ["Cr", "2c", 0.5, 0, 0.5], ["F", "4g", 0.1899, 0, 0], ["F", "4h", 0.2339, 0, 0.5], ["F", "8n", 0, 0.3187, 0.2854]], "relaxed_in": "r²SCAN+U (U = 1 eV on Cr)", "starting_structure": "a calculated one from the Alexandria database"}, "values": {"refractive_index_at_long_wavelengths": 1.53, "electronic_permittivity": 2.35, "refractive_index_at_589_nm": 1.55, "refractive_index_at_589_nm_by_polarisation": {"along a": 1.57, "along b": 1.5, "along c": 1.57}, "birefringence_at_long_wavelengths": 0.067, "birefringence_at_589_nm": 0.069, "abbe_number": 49, "onset_of_direct_absorption_at_1_per_μm_eV": 5.21, "onset_above_band_gap_eV": 0.72, "onset_of_direct_absorption_at_10_per_μm_eV": 6.98, "direct_absorption_at_589_nm_per_μm": 0, "efficiency_of_an_ideal_solar_cell_0.5_μm_thick_by_direct_absorption_percent": 0.0}, "ground_state": {"method": "r²SCAN+U", "program": "dft", "energy_above_hull_meV_per_atom": 72, "magnetic_order": "ferromagnetic", "kind_of_order_is_decided_in_this_method": false}, "notes_on_the_results": {"notes": ["Every transition is moved up by 1.58 eV, which makes the least direct gap 4.68 eV, as in HSE06. The band gap in HSE06 is 4.49 eV, and without phonons nothing is absorbed between the two.", "The transition across r²SCAN+U's least direct gap, at the zone-boundary point k = (0.5, 0.5, 0.5), is forbidden or nearly so: its Kane energy 2|p|²/m is under 0.01 eV. No transition at that point up to 3.0 eV higher has a mean Kane energy of 1 eV.", "Direct absorption that is under 1 per μm, but can still matter in a thick piece, begins at the least direct gap of 4.68 eV.", "Some polarisation reaches 1 per μm at 5.18 eV, and at 6.20 eV all of them do, a spread of 1.02 eV. By axis, it is first reached at 5.21 eV along a, 5.18 eV along b and 6.20 eV along c.", "Up to 12 eV, the mean ε₂, smoothed by 0.1 eV, has peaks of 0.44 at 6.5 eV, 3.9 at 8.8 eV, 2.5 at 9.9 eV and 2.1 at 11.3 eV.", "The remaining notes are on the crystal's structure and ground state.", "The magnetic order is undecided, since the lowest states are too close to rank with confidence.", "The gap depends on the order: in r²SCAN+U and on the same k-points, another state, with opposed spins and no net moment, has a gap that is 0.16 eV wider."]}, "run_times": {"this_property": ["HSE06 single point with band energies (12 atoms, 32 k-points, bands at 1 k-point, spin-polarised): 20 s on 16 vCPUs (Intel Xeon).", "r²SCAN+U single point with independent-particle optics (12 atoms, 256 k-points, 95 bands, k·p interpolation between the k-points, spin-polarised): 47 s on 16 vCPUs (Intel Xeon).", "r²SCAN+U single point with independent-particle optics (12 atoms, 256 k-points, 1 k-point for the optics, 25 empty bands, spin-polarised): 15 s on 16 vCPUs (Intel Xeon).", "Together these used 22 vCPU-minutes."]}}